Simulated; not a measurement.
{"formula": "La5Co", "space_group": "C2/m", "property": "magnetic ground state among collinear orders", "method": {"name": "r²SCAN", "program": "dft", "known_error": "On metals of V to Ni other than oxides and halides in our tests, it told rightly whether a magnet has a net moment or is an antiferromagnet in 82 of 96, made strong magnets' net moments 14% too large on average, and gave moments to 13 of 22 that have no magnetic order. Its competing phases and elements may have used any of our builds. Put on one zero, their energies agreed within 0.13 meV per atom in nine of ten, but about one magnetic run in fifty ended in another state."}, "notes": ["The moments are spins alone, and a site's is that within a sphere whose radius is about 0.4 of its atom's shortest bond.", "A label such as La2 counts that element's sites, in the structure's order.", "r²SCAN puts the magnetic metals Cr, Fe and Co too low in energy beside many of their compounds, so one that has been made can seem unstable, most of all where that element is among its competing phases.", "Plain r²SCAN's moments in the antiferromagnetic metals that we tested were about right where the measured ones are large, but 1 to 2 μB too high where those are about 2 μB or less. Plain r²SCAN also gives moments, small or large, to many metals that have no magnetic order."], "caution": "Some of these results are doubtful; see the notes after them.", "values": {"magnetic_order": "antiferromagnetic", "kind_of_order_is_decided_in_this_method": true, "net_moment_μB_per_formula_unit": 0.0, "site_moments_μB": {"La2": [0.13, -0.13], "Co": [0.2, -0.2]}, "list_of_orders": [{"order": "the ground state's order (spins opposed in all of the Co–La2 pairs at 3.50 Å, none of the Co–Co pairs at 3.79 Å and all of the Co–La2 pairs at 5.43 Å)", "energy_meV_per_magnetic_atom": -19.9}, {"order": "spins opposed in none of the Co–La2 pairs at 3.50 Å, none of the Co–Co pairs at 3.79 Å and all of the Co–La2 pairs at 5.43 Å (0.5 μB on Co)", "energy_meV_per_magnetic_atom": -15.2}, {"order": "spins opposed in all of the Co–Co pairs at 3.79 Å (0.6 μB on Co)", "energy_meV_per_magnetic_atom": -13.8}, {"order": "no moments", "energy_meV_per_magnetic_atom": 0}]}, "structure": {"cell": {"a": 12.493, "b": 3.799, "c": 8.7, "beta": 108.18}, "sites": [["La", "2a", 0, 0, 0], ["La", "4i", 0.321, 0, 0.1863], ["La", "4i", 0.387, 0, 0.6056], ["Co", "2c", 0, 0, 0.5]], "relaxed_in": "r²SCAN", "starting_structure": "a calculated one from the Alexandria database"}, "ground_state": {"method": "r²SCAN", "program": "dft", "energy_above_hull_meV_per_atom": 92}, "notes_on_the_results": {"notes": ["By their coarse meshes of k-points, the list's energies can be several meV off.", "Spins are opposed in all of the Co–La2 pairs at 3.50 Å and in all of the La2–La2 pairs at 3.70 Å. The spins form alternating (001) layers, 2.6 to 3.1 Å apart. Only some starts reach its moments, and DFT often gives such a metal moments that the real one lacks, so this one's may not be real.", "This is the lowest state found from eight collinear starts. The list's distances and energies, per magnetic atom, are from rougher runs with fewer k-points, on the structure relaxed from parallel spins. With the two compared states relaxed and with the full k-points, this state lies 23 meV per magnetic atom below the state without moments. The atoms that count as magnetic here are 2/5 of the La and all of the Co."]}}